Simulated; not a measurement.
{"formula": "TaNiRuIr", "space_group": "Pmmm", "property": "Mössbauer parameters", "of": {"nucleus": "193Ir"}, "method": {"name": "r²SCAN", "program": "dft", "known_error": "These runs use's own PAW data, which differ from the ground state's."}, "notes": ["Spin–orbit coupling is left out, which can move the gradients at and beside Ta and Ir. In our tests it moved some heavy elements' by next to nothing, and Bi's in Bi₂Se₃ by over half."], "values": {"sites": {"Ir": {"isomer_shift_mm_per_s": 1.16, "quadrupole_splitting_mm_per_s": 2.04, "Vzz_1e21_V_per_m2": 12.9, "asymmetry": 0.41, "Vzz_axis": "along a"}}}, "structure": {"cell": {"a": 3.69, "b": 3.831, "c": 3.916}, "sites": [["Ta", "1a", 0, 0, 0], ["Ni", "1g", 0, 0.5, 0.5], ["Ru", "1f", 0.5, 0.5, 0], ["Ir", "1d", 0.5, 0, 0.5]], "relaxed_in": "r²SCAN", "starting_structure": "a calculated one from the Alexandria database"}, "ground_state": {"method": "r²SCAN", "program": "dft", "energy_above_hull_meV_per_atom": 7, "magnetic_order": "none"}, "notes_on_the_results": {"notes": ["The parameters are for atoms at rest. Velocities are for the γ ray of 73 keV. The splitting has the sign of eQVzz, for the ground level's tabulated quadrupole moment Q of +751 mb (Stone, IAEA, INDC(NDS)-0833, 2021).", "By Löwdin's projections in the DFT code, Ir's d orbitals hold 7.93 electrons, and dxy + dx²−y² − (dxz + dyz)/2 − dz² is −0.04, with z along the axis of Vzz. These counts move charge from anions to cations, so they compare only between sites with like neighbours, and to about 0.03 electron. A positive imbalance makes Vzz more positive, but uneven p orbitals, which aren't counted, often outweigh it.", "The isomer shift is against Ir metal, from the density at the nucleus by a straight line that is fitted to the measured shifts of 7 sites. So few sites make the known error itself unsure, and five of them are complex ions, which we calculated in salts of our own choice."]}, "run_times": {"this_property": ["r²SCAN single point with electric field gradients (4 atoms, 17,640 k-points): 2.7 min on 4 vCPUs (Intel Xeon).", "r²SCAN single point with electric field gradients on a coarser k-mesh as a check (4 atoms, 7,072 k-points): 2.4 min on 4 vCPUs (Intel Xeon).", "r²SCAN single point (4 atoms, 3,744 k-points): 38 s on 4 vCPUs (AMD EPYC).", "Together these used 23 vCPU-minutes."]}}